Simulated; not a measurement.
{"formula": "ScIn2Al", "space_group": "P4/mmm", "property": "optical response and colour of a metal", "method": {"name": "r²SCAN", "program": "dft", "known_error": "In our tests on 21 metals, its reflectance near 633 nm missed the measured one by 4 percentage points in the median, but by 19 to 28 in copper, TiN and AuAl₂, and in an earlier test by 38 in VN."}, "notes": ["The spectrum is that of independent particles, without local fields or spin–orbit coupling. The free electrons' damping isn't calculated, but taken as 0.1 eV. The transitions between bands are smeared by 0.1 eV, and their lifetimes, which would smooth peaks and dips, are left out.", "A reflectance is a flat surface's at normal incidence, and the colour is that of its mirror reflection in daylight. They and ε are means over polarisations. The film is free-standing and has that mean ε, and the sunlight is AM1.5G. The sphere is far smaller than the wavelength, and a value for a range is a mean over photon energy.", "The lowest plasmon is taken as the first energy at which ε₁ rises through zero with an ε₂ under 2, or under 5 if that zero is sharp. The strongest peak of energy loss can lie far higher. Over 8 eV ε₁ often grazes zero, so the plasmon can be many eV wide, and another zero could have counted. Its energy hasn't been tested against measurement."], "structure": {"cell": {"a": 4.354, "c": 4.358}, "sites": [["Sc", "1a", 0, 0, 0], ["In", "2e", 0, 0.5, 0.5], ["Al", "1c", 0.5, 0.5, 0]], "relaxed_in": "r²SCAN", "starting_structure": "a calculated one from the Alexandria database"}, "values": {"unscreened_plasma_energy_of_free_electrons_eV": 5.89, "least_unscreened_plasma_energy_over_polarisations_eV": 5.7, "polarisation_of_plasmon_and_onset": "none, as they are those of the mean ε", "lowest_plasmon_eV": 13.01, "interband_onset_eV": null, "reflectance_percent": {"450 nm": 63, "550 nm": 71, "633 nm": 69, "650 nm": 68}, "permittivity_at_633_nm": {"ε1": -10, "ε2": 42}, "interband_ε2": {"0.5 eV": 13, "0.75 eV": 13, "1 eV": 18, "1.25 eV": 34, "1.5 eV": 39, "2 eV": 39, "3 eV": 13, "5 eV": 8.1}, "plasmonic_quality_−ε1/ε2_at_633_nm": 0.24, "colour_CIELAB": {"L*": 87, "a*": -2, "b*": 5, "C*": 6}, "sunlight_absorbed_by_an_opaque_piece_percent": 35, "daylight_through_a_10_nm_film_percent": 13, "width_of_hyperbolic_range_eV": 0.0, "absorption_of_a_small_sphere_in_water_um2_per_um3": {"400 to 700 nm": 12, "700 to 1350 nm": 3.7}, "mean_interband_ε2_from_800_to_2500_nm": 23}, "ground_state": {"method": "r²SCAN", "program": "dft", "energy_above_hull_meV_per_atom": 57, "magnetic_order": "none"}, "notes_on_the_results": {"notes": ["The free electrons' plasma energy is 5.89 eV (6.0 across c and 5.7 along c). The mean ε₁ first rises through zero at 0.96 eV, but with an ε₂ of 21 that is too damped to count as a plasmon. The lowest zero that is sharp, or has little loss, is the plasmon at 13.01 eV.", "Up to 8 eV, the mean ε₂ of the transitions between bands has local peaks of 45 at 1.8 eV and 17 at 3.9 eV. It is already over 1 at 0.3 eV, the lowest energy that is looked at, so no onset is given. A clear window, in which it stays under 1 just above the plasmon, is looked for only where the plasmon lies under 5 eV.", "At 633 nm, depending on the polarisation, it reflects 68% across c and 71% along c, a contrast of 3 points.", "The absorption of a small sphere of it in water has no strong, clear peak between 0.5 and 5 eV, but rises to 50 μm² per μm³ by 5 eV. The sphere's plasmon needs ε₁ near −3.5 and a small ε₂."]}, "run_times": {"this_property": ["r²SCAN single point with independent-particle optics (4 atoms, 686 k-points, 51 bands, k·p interpolation between the k-points): 30 s on 4 vCPUs (AMD EPYC)."]}}